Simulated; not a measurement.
{"formula": "CrGeWO6", "space_group": "P4_2nm", "property": "band gap", "method": {"name": "HSE06, without phonons or spin–orbit coupling", "program": "dft", "known_error": "In our tests on 44 magnetic insulators of 3d metals, HSE06 missed the measured gap, mostly an edge of absorption, by 0.7 eV on average, and was usually too wide."}, "notes": ["Those differ slightly, which adds to the error of any difference between the runs, and can by itself fail a check.", "Spin–orbit coupling, which is left out, may change this gap.", "An atomic sphere holds only a third to three quarters of a 4d or 5d ion's spin.", "The remaining notes are on the crystal's structure and ground state.", "The gap in r²SCAN+U may be too narrow, but a U on Mo or W can also open a gap in a crystal that is really a metal.", "The magnetic orders were compared without spin–orbit coupling, which is strong on W, and can change which is lowest.", "r²SCAN+U can choose the wrong magnetic order, or give one to a crystal that really has none."], "caution": "Some of these results are doubtful; see the notes after them.", "values": {"band_gap_eV": 2.05, "gap_type": "indirect", "valence_top_at": "R", "conduction_bottom_at": "M", "least_direct_gap_eV": 2.27, "least_direct_gap_at": "R", "band_gap_with_spin_orbit_eV": null, "sizes_of_the_largest_moments_within_atomic_spheres_μB": {"Cr": 2.44, "W": 0.43}}, "structure": {"cell": {"a": 4.509, "c": 9.015}, "sites": [["Cr", "2a", 0, 0, 0], ["Ge", "2a", 0, 0, 0.3355], ["W", "2a", 0, 0, 0.6686], ["O", "4c", 0.1912, 0.1912, 0.4971], ["O", "4c", 0.1955, 0.1955, 0.1752], ["O", "4c", 0.204, 0.204, 0.8361]], "relaxed_in": "r²SCAN+U (U = 1 eV on Cr and 3 eV on W)", "starting_structure": "a calculated one from the Alexandria database"}, "ground_state": {"method": "r²SCAN+U", "program": "dft", "energy_above_hull_meV_per_atom": 0, "band_gap_eV": 2.18, "band_gap_with_spin_orbit_eV": 2.12, "magnetic_order": "antiferromagnetic"}, "notes_on_the_results": {"notes": ["HSE06 can hold up moments and open a false gap in a compound of a 4d or 5d metal that is really a metal, as many ruthenates and molybdates are.", "HSE06 with spin–orbit coupling isn't set up here for magnets. The change that the coupling makes in r²SCAN+U would leave a gap of 1.99 eV, but what it does to this partly filled shell there needn't hold in HSE06."]}, "run_times": {"this_property": ["HSE06 single point with band energies (18 atoms, 75 k-points, bands at 9 k-points, spin-polarised): 87 s on 16 vCPUs (AMD EPYC).", "PBEsol+U single point, 2 runs (18 atoms, 18 k-points, spin-polarised): 12 to 13 s each on 4 vCPUs (AMD EPYC).", "PBEsol+U search for the lowest filling of the orbitals (18 atoms, 18 k-points, spin-polarised, light settings): 60 s on 4 vCPUs (AMD EPYC).", "HSE06 single point with band energies (18 atoms, 75 k-points, bands at 9 k-points, spin-polarised): 4.9 min on 16 vCPUs (AMD EPYC).", "Together these used 1.8 vCPU-hours."]}}